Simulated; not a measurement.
{"formula": "CsNO2", "space_group": "P3_121", "property": "point defect", "of": {"defect": "Cl on O's site"}, "method": {"name": "DD-RSH-CAM supercell at one k-point, with the atoms held where r²SCAN left them after a search in PBEsol, and corrected for its size", "program": "VASP 6.6.1, with our DFT code for the band gap and the permittivities, and pydefect 0.10.1 for the correction", "known_error": "Seventeen donors' levels were 0.19 eV from measured ones on average, but the six deeper than 0.1 eV were 0.4 off and the worst 1.7."}, "notes": ["Charges from +1 to −1 were calculated, in a supercell of 48 atoms whose images lie 9.9 Å apart. There, at one mean-value k-point, away from Γ, VASP relaxed twelve defect structures with PBEsol, and then, with r²SCAN, the best at each charge that the defect held. A relaxation stops, often at its first step in the second functional, once it is predicted to gain under 4 meV more in the first or 8 meV in the second, and that gain is counted. One that runs out of steps may have up to 50 meV left. The size correction (after Kumagai and Oba) uses a static permittivity of 6.1 to 6.8 by axis.", "Each charge's spin was chosen at a k-point that splits degenerate levels, and in PBEsol unless another came close there, so a higher one may be the true one. Only the nearest neighbours are listed, so longer bonds may be left out.", "The remaining notes are on the crystal's structure and ground state.", "The gap in r²SCAN is typically 20 to 30% too narrow, by our tests."], "caution": "Some of these results are doubtful; see the notes after them.", "values": {"host_band_gap_eV": 7.7, "stable_charges": null, "transition_levels": [{"charges": "+1/0", "above_valence_band_eV": 2.06, "below_conduction_band_eV": 5.64}, {"charges": "0/-1", "above_valence_band_eV": null, "below_conduction_band_eV": null}]}, "structure": {"cell": {"a": 5.934, "c": 7.889}, "sites": [["Cs", "3a", 0.303, 0, "1/3"], ["N", "3b", 0.3166, 0, "5/6"], ["O", "6c", 0.1087, 0.4847, 0.0524]], "relaxed_in": "r²SCAN", "starting_structure": "a calculated one from the Materials Project"}, "ground_state": {"method": "r²SCAN", "program": "our DFT code", "energy_above_hull_meV_per_atom": 0, "magnetic_order": "none"}, "notes_on_the_results": {"notes": ["VASP then ran DD-RSH-CAM on three of the defect's structures and on the perfect cell, with the atoms held. Those are the states that were stable in r²SCAN or might become so, and the hybrid hasn't tested any other charge. The valence-band top is the perfect cell's highest level, moved by r²SCAN's step from its k-point to the true top, and the gap of 7.7 eV is DD-RSH-CAM's by our DFT code. DD-RSH-CAM's share of exact exchange falls from 100% at short range to 41% at long range, which is the inverse of the crystal's electronic permittivity, and is half way between at 0.4 Å.", "The study in r²SCAN has these doubts. At a charge of −1, but for the move of the conduction-band bottom to HSE06's, electrons are bound hardly more deeply than in the perfect crystal, if at all, and may lie on the host. So that charge isn't counted. Whether a charge more negative than 0 is stable isn't known, since that turns on an energy that this method can't give. The hybrid ran only on its structures, so a level beside a charge of −1 isn't settled here either.", "As the Fermi level rises through the gap, the defect's charge seems to go from +1 to 0, then −1. (+1/0) lies 2.06 eV above the valence-band top and 5.64 eV below the conduction-band bottom. (0/−1) isn't settled, and came out 4.53 eV above the valence-band top and 3.17 eV below the conduction-band bottom.", "Counting from the valence-band top, the study from r²SCAN's energies, in HSE06's gap of 4.3 eV, has (+1/0) at 0.79 eV; (0/−1) at 2.69 eV. That puts (+1/0) 3.50 eV and (0/−1) 1.60 eV below HSE06's conduction-band bottom. Not all of that study's levels are settled.", "At a charge of +1, it has 1 N at 2.10 Å, where O had 1 N at 1.26 Å, and one N atom has moved 1.0 Å away from the defect's site. At a charge of 0, with one unpaired electron and 97% of the atoms' spin on one N and one O, it has 1 N at 2.31 Å and 2 Cs at 3.30 Å, where O had 1 N at 1.26 Å and 2 Cs at 3.09 to 3.19 Å, and one N atom has moved 1.1 Å away from the defect's site. At a charge of −1, with two unpaired electrons and 98% of the atoms' spin on one N and one O, it has 3 N at 3.03 to 3.77 Å, 3 O at 3.07 to 3.50 Å and 6 Cs at 3.17 to 4.06 Å, where O had 2 N at 1.26 to 3.18 Å, 3 O at 2.12 to 3.38 Å and 5 Cs at 3.09 to 4.22 Å, and lies 0.4 Å off the site, and one N atom has moved 1.6 Å away from the defect's site.", "At a charge of +1, DD-RSH-CAM leaves a force of 3.4 eV/Å, net of any in the perfect cell, on an atom, so that state might gain up to some tenths of an eV by relaxing.", "In the study in r²SCAN, the last hole at a charge of +1 is bound hardly more deeply, if at all, than one that traps itself in the perfect crystal, which gains 1.28 eV with its self-interaction avoided. So it may belong or pass to the host, and that charge may not be stable. In our tests on nine oxides of Zn, Cd or main-group metals, DD-RSH-CAM's gap was always wider than the measured one, by 0.7 eV on average. So this gap may be too wide, and levels may lie nearer one edge or both than is given."]}, "run_times": {"this_property": ["Our DFT code, r²SCAN DFPT permittivity and Born charges with their ground state (12 atoms, 100 k-points, further k-points of its own for the field's response): 8 s on 16 vCPUs (AMD EPYC).", "Our DFT code, RPA@r²SCAN dielectric matrix at one q-point with its ground state (12 atoms, 4 k-points, 1,004 empty bands, 150 eV screening cutoff): 24 s on 16 vCPUs (Intel Xeon).", "Our DFT code, DD-RSH-CAM single point (12 atoms, 36 k-points): 32 s on 16 vCPUs (Intel Xeon).", "Our DFT code, DD-RSH-CAM's screened stand-in single point with band energies (12 atoms, 36 k-points, bands at 3 k-points): 81 s on 16 vCPUs (Intel Xeon).", "Our DFT code, r²SCAN single point (12 atoms, 36 k-points): 9 s on 4 vCPUs (Intel Xeon).", "Our DFT code, HSE06 single point with band energies (12 atoms, 36 k-points, bands at 3 k-points): 27 s on 16 vCPUs (AMD EPYC).", "Our DFT code, r²SCAN single point with band energies (12 atoms, 100 k-points, bands at 4 k-points): 20 s on 4 vCPUs (Intel Xeon).", "Our DFT code, r²SCAN DFPT Γ-point phonons, permittivity and Born charges with their ground state (12 atoms, 100 k-points, further k-points of its own for the field's response): 17 s on 16 vCPUs (AMD EPYC).", "pydefect, finite-size charge corrections, 13 runs: 2 to 3 s each on 4 vCPUs, summing to 32 s.", "Its runs, timed or not, include those on the perfect crystal, and the semilocal search for the defect's structures."]}}